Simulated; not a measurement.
{"formula": "La3YO6", "space_group": "Ia-3", "property": "core-level binding energy in X-ray photoemission", "of": {"line": "O 1s"}, "method": {"name": "HSE06 without the valence electrons' spin–orbit coupling, with a core electron taken out of one atom in a supercell of 40 atoms, and the valence electrons relaxed (ΔSCF)", "program": "dft", "known_error": "In our tests without moments, this calculation in HSE06 missed 25 measured lines of B to Ti by 0.45 eV on average, mostly on the low side."}, "notes": ["The hole leaves the supercell charged. The DFT code adds 0.59 eV for its periodic images, with the electrons' permittivity of 4.0 that it gives in r²SCAN.", "Counted from the valence band's top, an energy tells as much of that top as of the atom's charge, and a spectrum that is counted from the Fermi level would lie higher.", "The energies are the calculation's own, with no measured line to set their scale. In the supercell, the DFT code's search for a lower state of the electrons was off. Satellites, vibrations and surfaces are left out.", "The remaining notes are on the crystal's structure and ground state.", "The gap in r²SCAN is typically 20 to 30% too narrow, by our tests."], "values": {"binding_energy_from_the_valence_band_top_eV": 525.96, "counted_from": "the valence band's top"}, "structure": {"cell": {"a": 11.192}, "sites": [["La", "24d", 0.2815, 0, 0.25], ["Y", "8a", 0, 0, 0], ["O", "48e", 0.0954, 0.1343, 0.6266]], "relaxed_in": "r²SCAN", "starting_structure": "an ordered model of a disordered alloy, made by putting other elements into a structure from the Materials Project or the Crystallography Open Database and relaxing it with the learned potential PET-OMat"}, "ground_state": {"method": "r²SCAN", "program": "dft", "energy_above_hull_meV_per_atom": 23, "magnetic_order": "none"}, "notes_on_the_results": {"notes": ["The same calculation in plain r²SCAN gives 527.37 eV. Part of that difference is the core's own, and alike in all of the element's crystals.", "The remaining notes are on the crystal's structure and ground state.", "Another structure of this formula, one built by analogy in space group R-3, lies 20 meV per atom below the crystal."]}, "run_times": {"this_property": ["HSE06 single point (40 atoms, 2×2×2 k-mesh): 27 s on 16 vCPUs (AMD EPYC).", "r²SCAN DFPT permittivity and Born charges with their ground state (40 atoms, 3×3×3 k-mesh, further k-points of its own for the field's response): 48 s on 16 vCPUs (AMD EPYC).", "pydefect, image-charge correction: 2 s on 4 vCPUs (Intel Xeon).", "HSE06 ΔSCF core-level binding energy from a ground state and a spin-polarised core-hole run (40 atoms, 2×2×2 k-mesh): 14 min on 32 vCPUs (AMD EPYC).", "r²SCAN single point (40 atoms, 2×2×2 k-mesh): 13 s on 4 vCPUs (AMD EPYC).", "r²SCAN ΔSCF core-level binding energy from a ground state and a spin-polarised core-hole run (40 atoms, 2×2×2 k-mesh): 33 s on 16 vCPUs (AMD EPYC).", "Together these used 8.0 vCPU-hours."]}}